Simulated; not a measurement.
{"formula": "Cu2BeBr4", "space_group": "I-42m", "property": "spin–orbit splittings at the band edges", "method": {"name": "r²SCAN with spin–orbit coupling", "program": "dft", "known_error": "In our tests on 11 semiconductors with no atom heavier than tellurium, r²SCAN's split-off energies were typically 5% under the measured ones (in Carrier and Wei, arXiv:cond-mat/0403409), while its gaps are usually too narrow, and its spin splittings have had only one test against measurement (Sakano et al., arXiv:1205.3005)."}, "notes": ["The bands, and so the gap, were made self-consistent with spin–orbit coupling, with no atom moved.", "Coordinates of k are in the reciprocal axes of the conventional cell.", "The remaining notes are on the crystal's structure and ground state.", "r²SCAN binds monovalent Cu in halides too weakly against divalent Cu and the metal, by 0.3 to 0.5 eV for each Cu atom in our tests against measurement. So it makes the real CuCl, CuBr and CuI unstable, and halides with less Cu too stable.", "r²SCAN puts Cu's and Ag's filled d levels too high, so such a compound's gap is typically 1 to 2 eV too narrow, and can close."], "structure": {"cell": {"a": 5.667, "c": 10.38}, "sites": [["Cu", "4d", 0, 0.5, 0.25], ["Be", "2a", 0, 0, 0], ["Br", "8i", 0.2298, 0.2298, 0.1157]], "relaxed_in": "r²SCAN", "starting_structure": "a calculated one, made by putting other elements into a structure from the Materials Project or the Crystallography Open Database and relaxing it with the learned potential PET-OMat"}, "values": {"r²SCAN_gap_without_the_coupling_eV": 2.32, "r²SCAN_gap_with_the_coupling_eV": 2.3, "valence_top_at": "near k = (0.02, 0, 0.02)", "conduction_bottom_at": "Γ", "valence_spin_splitting_meV": 8, "valence_spin_splitting_coefficient_α_eV_Å": 0.17, "conduction_spin_splitting_meV": 0, "conduction_spin_splitting_coefficient_α_eV_Å": "under 0.05"}, "ground_state": {"method": "r²SCAN", "program": "dft", "energy_above_hull_meV_per_atom": 28, "magnetic_order": "none"}, "notes_on_the_results": {"notes": ["Without the coupling, the valence edge at Γ has three levels within 243 meV. With it, the second pair of levels there lies 14 meV lower than the first, and the third 250 meV lower. The closest fit to one threefold level has a split-off energy of 20 meV. That doesn't count as a value, since unrelated levels can fit so small an energy by chance.", "Without the coupling, the conduction edge isn't a threefold level that lies clear of the other bands, so it gets no split-off energy.", "Spins at the valence edge: the band's two branches lie 7.8 meV apart. The edge lies 0.026 Å⁻¹ from Γ, where time reversal makes them meet, and 1.7 meV higher than the band there. Near Γ they part by 2αk, with a linear coefficient α of 0.17 eV Å across [0 0 1] and next to nothing along it. The two branches carry next to no spin.", "Spins at the conduction edge: the band's two branches lie within 1 meV of each other. Near Γ they have no splitting that is linear in k, or one with a coefficient under 0.05 eV Å. The fit gives about 0.010, which is too small to be resolved here."]}, "run_times": {"this_property": ["r²SCAN+SOC single point with band energies (7 atoms, 75 k-points, with a search for the band edges over many further k-points): 14 s on 16 vCPUs (Intel Xeon)."]}}